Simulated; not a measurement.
{"formula": "Ca8AuZn2", "space_group": "C2/m", "property": "magnetic ground state among collinear orders", "method": {"name": "r²SCAN", "program": "dft", "known_error": "On metals with no moment on V to Ni or in an f shell in our tests, it told rightly whether a magnet has a net moment or is an antiferromagnet in 4 of 7, gave moments to 7 of 18 that have no magnetic order, and made weak magnets' moments several times too large. Its competing phases and elements may have used any of our builds. Put on one zero, their energies agreed within 0.13 meV per atom in nine of ten, but about one magnetic run in fifty ended in another state."}, "notes": ["The moments are spins alone, and a site's is that within a sphere whose radius is about 0.4 of its atom's shortest bond.", "A label such as Ca2 counts that element's sites, in the structure's order."], "caution": "Some of these results are doubtful; see the notes after them.", "structure": {"cell": {"a": 18.845, "b": 5.273, "c": 7.258, "beta": 106.46}, "sites": [["Ca", "4i", 0.093, 0, 0.4374], ["Ca", "4i", 0.1631, 0, 0.9676], ["Ca", "4i", 0.2914, 0, 0.6821], ["Ca", "4i", 0.4678, 0, 0.2042], ["Au", "2a", 0, 0, 0], ["Zn", "4i", 0.3145, 0, 0.2832]], "relaxed_in": "r²SCAN", "starting_structure": "a calculated one from the Alexandria database"}, "values": {"magnetic_order": "antiferromagnetic", "kind_of_order_is_decided_in_this_method": true, "net_moment_μB_per_formula_unit": 0.0, "site_moments_μB": {"Ca2": [0.02, -0.02], "Ca3": [0.02, -0.02], "Zn": [0.1, -0.1]}, "list_of_orders": [{"order": "the ground state's order (spins opposed in all of the Zn–Zn pairs at 4.91 Å, none at 5.21 Å and none at 6.80 Å)", "energy_meV_per_magnetic_atom": -5.7}, {"order": "spins opposed in all of the Zn–Zn pairs at 4.91 Å, none at 5.21 Å and all at 6.80 Å", "energy_meV_per_magnetic_atom": -1.0}, {"order": "parallel spins", "energy_meV_per_magnetic_atom": 0}, {"order": "spins opposed in none of the Zn–Zn pairs at 4.91 Å, all at 5.21 Å and all at 6.80 Å", "energy_meV_per_magnetic_atom": 1.8}]}, "ground_state": {"method": "r²SCAN", "program": "dft", "energy_above_hull_meV_per_atom": 40}, "notes_on_the_results": {"notes": ["By their coarse meshes of k-points, the list's energies can be several meV off.", "Spins are opposed in all of the Zn–Zn pairs at 4.91 Å and in none at 5.21 Å. Each spin is spread over several atoms or lies between them. The spin density's absolute value adds up to 1.72 μB per formula unit, and the moments within atomic spheres, without their signs, to 0.27. The state that counts as parallel spins has a net moment of 0.89 μB per formula unit. DFT often gives a metal weak moments that the real one lacks, so this one's may not be real.", "This is the lowest state found from 17 collinear starts. The list's distances and energies, per Zn, are from rougher runs with fewer k-points, on the structure relaxed from parallel spins. With the full k-points, and relaxed only where that promised a gain, this state lies 7.7 meV per Zn below parallel spins. Relaxing this order promised next to no gain, so its structure is the one to which the parallel start relaxed. Most of the moment lies outside the spheres of the atoms that count as magnetic, so these energies aren't couplings between those atoms' spins. The list leaves out the starts that lost their opposed spins, or that were compared only on other k-points, and some higher states.", "Its bands and formation energy have no values with spin–orbit coupling, since the run with it ended with other moments than the run without, which may or may not be the coupling's doing."]}}